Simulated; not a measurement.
{"formula": "KZnNpSe3", "space_group": "Cmcm", "property": "relaxed structure and formation energy", "method": {"name": "r²SCAN+rVV10", "program": "dft", "known_error": "On compounds of Pa to Cm in our tests, with or without rVV10, it missed over 50 measured formation enthalpies by 0.07 to 0.08 eV per atom and 147 volumes by 2.2% on average."}, "notes": ["A learned potential took the relaxation's first steps, and DFT finished it. No distortion of lower symmetry was looked for, except any that an order of spins or orbitals brings, so the crystal may be unstable against one.", "The values with spin–orbit coupling rest on a further run, with no atom moved and the spins started along c. All the others leave it out. With Pa to Cm we haven't tested the coupling's effect on the formation energy against measurement, and it can differ much between functionals and between programs.", "The hull is built from a list of measured and predicted phases of these elements, in the same method. Most of those were relaxed by a learned potential and then loosely by DFT, which in a few left the potential's cell as it was.", "In our tests the cohesive energies of Th to Cm missed by up to 1 eV per atom.", "A label such as Se1 counts that element's sites, in the structure's order.", "The formation energy is relative to bcc K, hcp Zn, α-Np and trigonal Se.", "Our list of phases has no other structure of this formula, so none was compared.", "A partly filled 5f shell has several states in r²SCAN, and a calculation can end in one that is up to 0.1 eV per atom above the lowest, with another gap and another ranking of the magnetic orders.", "The moments on neptunium are the spins alone, without the orbital moment, which opposes the spin and is usually as large or larger. The real moments on neptunium, and their order, may be quite different, or they may vanish.", "Neptunium has no stable isotope, so this crystal is radioactive.", "With spin–orbit coupling a gap in r²SCAN+rVV10 is usually too narrow, so it needn't be nearer the real one than the gap without.", "r²SCAN+rVV10 can choose the wrong magnetic order, or give one to a crystal that really has none."], "caution": "Some of these results are doubtful; see the notes after them.", "structure": {"cell": {"a": 4.192, "b": 14.322, "c": 11.179}, "sites": [["K", "4c", 0, 0.2542, 0.25], ["Zn", "4c", 0, 0.5388, 0.25], ["Np", "4a", 0, 0, 0], ["Se", "4c", 0, 0.9338, 0.25], ["Se", "8f", 0, 0.3676, 0.5696]], "relaxed_in": "r²SCAN+rVV10", "before_relaxation": {"source": "a calculated one from the Alexandria database", "space_group": "Cmcm", "cell": {"a": 4.196, "b": 14.922, "c": 11.098}, "sites": [["K", "4c", 0, 0.2513, 0.25], ["Zn", "4c", 0, 0.5335, 0.25], ["Np", "4a", 0, 0, 0], ["Se", "4c", 0, 0.9331, 0.25], ["Se", "8f", 0, 0.3737, 0.5671]]}}, "values": {"formation_energy_eV_per_atom": -1.456, "energy_above_hull_meV_per_atom": 24, "cohesive_energy_eV_per_atom": 4.06, "band_gap_eV": 0.81, "gap_is_direct": true, "least_direct_gap_eV": 0.81, "density_g_per_cm3": 5.72, "volume_Å3_per_atom": 27.97, "magnetic_order": "ferromagnetic", "kind_of_order_is_decided_in_this_method": false, "net_moment_μB_per_formula_unit": 4.0, "formation_energy_with_spin_orbit_eV_per_atom": -1.42, "band_gap_with_spin_orbit_eV": 0.65, "dimensions_of_bonding": 3, "is_polar": false, "nearest_neighbours_Å": {"Zn–Se": 2.42, "Np–Se": 2.93, "K–Se": 3.32}, "neighbours": {"K": "8 Se (2 at 3.32, 4 at 3.39 and 2 at 3.92 Å) and 2 Zn at 3.73 Å [1 more Se at 4.59 Å]", "Zn": "4 Se (2 at 2.42 and 2 at 2.58 Å) [ZnSe₄ tetrahedron]", "Np": "6 Se (4 at 2.93 and 2 at 2.95 Å) [NpSe₆ octahedron]", "Se1": "2 Zn at 2.58 Å (109° apart), 2 Np at 2.95 Å and 2 K at 3.32 Å", "Se2": "1 Zn at 2.42 Å, 2 Np at 2.93 Å and 3 K (2 at 3.39 and 1 at 3.92 Å)"}, "shortest_distances_of_other_pairs_Å": {"Zn–Np": 3.54}, "lowest_mixture_of_other_formulas": [{"formula": "KNpSe2", "space_group": "R-3m", "share_of_atoms": 0.667, "formation_energy_eV_per_atom": -1.807, "structure_is_from": "Alexandria"}, {"formula": "ZnSe", "space_group": "F-43m", "share_of_atoms": 0.333, "formation_energy_eV_per_atom": -0.828, "structure_is_from": "the Materials Project"}], "energy_above_that_mixture_meV_per_atom": 24}, "notes_on_the_results": {"notes": ["Through its 4 Se, Zn shares edges with 4 Np, and corners with 2 Zn (Zn–Se–Zn 109°). Through its 6 Se, Np shares edges with 4 Zn and 2 Np, and corners with 2 Np (Np–Se–Np 143°). That count leaves out K.", "The magnetic order is undecided, since the lowest states are too close to rank with confidence.", "The band gap is direct, at Γ. Both edges of the gap belong to the majority spin. r²SCAN puts the filled 5f levels of neptunium too high and the empty ones too low, so the real gap may be much wider than r²SCAN's.", "A run with spin–orbit coupling can settle in several states, so it was started both afresh and from the saved density of a run without the coupling. The start from the density gives the values with the coupling, since it ended 185 meV per Np atom below the fresh start, which had a gap of 0.11 eV. These starts can't rule out a still lower state. Each run that read the density was on the DFT code, and its time includes a repeat of the run that saved it."]}, "run_times": {"relaxation_and_ground_state": ["The learned potential PET-OMat, first guess at the structure, which DFT may not use (12 atoms): 9 s on 4 vCPUs (AMD EPYC).", "r²SCAN+rVV10 single point (12 atoms, 24 k-points, spin-polarised): 2.5 min on 4 vCPUs (Intel Xeon).", "r²SCAN+rVV10 single point, 16 runs (spin-polarised): from 21 s (24 atoms, 40 k-points, light settings) to 5.8 min (24 atoms, 80 k-points) on 16 vCPUs, summing to 25 min.", "r²SCAN+rVV10 relaxation (12 atoms, 81 k-points, spin-polarised, 8 steps): 3.4 min on 16 vCPUs (Intel Xeon).", "r²SCAN+rVV10 single point with band energies, 3 runs (12 atoms, spin-polarised): from 33 s (48 k-points, bands at 11 k-points) to 2.0 min (160 k-points, bands at 99 k-points) on 16 vCPUs (Intel Xeon), summing to 3.9 min.", "r²SCAN+rVV10+SOC single point with band energies, 2 runs (12 atoms, 48 k-points): 6.2 min (bands at 11 k-points) and 16 min (with a search for the band edges over many further k-points) on 16 vCPUs (Intel Xeon).", "r²SCAN+rVV10+SOC single point with band energies, 2 runs (12 atoms, 48 k-points): 21 min (bands at 11 k-points) and 55 min (with a search for the band edges over many further k-points) on 4 vCPUs (Intel Xeon).", "Together these used 20 vCPU-hours."]}}